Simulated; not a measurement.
{"formula": "Sc2Fe3Si", "space_group": "P6_3/mmc", "property": "surface energy and work function", "of": {"face": "(1 0 -1 0)", "termination": "Sc2Fe, with 2 Fe at 0.72 Å beneath it as cut"}, "method": {"name": "r²SCAN on a slab", "program": "dft", "known_error": "In our r²SCAN tests on four faces of Fe and Ni, work functions were 0.25 to 1.0 eV too low, and Fe's mean surface energy matched measurement; other magnets' are untested."}, "notes": ["The slab was started in the crystal's magnetic order, and no other was tried at the face.", "The surface stress is rough: in our test on one face of a metal, it went from 0.8 to 1.9 N/m with the mesh and the thickness.", "The moments are sizes, for each element's outermost atoms, however deep those lie. Each is within a sphere whose radius is about 0.4 of its atom's shortest bond, so a change in that bond at the face changes the value by that alone.", "The cut breaks 29.8 Sc–Fe (2.87 to 2.93 Å), 9.9 Fe–Fe (2.44 Å), 9.9 Sc–Sc (3.04 Å) and 9.9 Sc–Si (2.92 Å) bonds per nm², for the two new faces together.", "The slab is bare and stoichiometric. A learned potential (PET-OMat) chose its cut and starting positions, from which r²SCAN relaxed it. A reconstruction may have been missed, and no other thickness was tried.", "The remaining notes are on the crystal's structure and ground state.", "r²SCAN can give a metal moments that are too large, or that the real one lacks, and can choose the wrong order."], "structure": {"cell": {"a": 4.994, "c": 8.051}, "sites": [["Sc", "4f", "1/3", "2/3", 0.0607], ["Fe", "6h", 0.8297, 0.6594, 0.25], ["Si", "2a", 0, 0, 0]], "relaxed_in": "r²SCAN", "starting_structure": "a calculated one from the Materials Project", "slab": {"atoms": 36, "thickness_A": 13.0, "surface_cell": {"a": 4.99, "b": 8.05, "gamma": 90.0}}}, "values": {"surface_energy_J_per_m2": 2.04, "work_function_eV": 3.69, "tensile_surface_stress_averaged_over_directions_N_per_m": 1.2, "outer_atoms_move_out_from_slab_middle_A": {"Sc": 0.05, "Fe": -0.1}, "moment_within_spheres_of_topmost_atoms_μB": {"Fe": 2.83}, "their_moment_within_spheres_in_the_crystal_μB": {"Fe": 2.37}}, "ground_state": {"method": "r²SCAN", "program": "dft", "energy_above_hull_meV_per_atom": 0, "magnetic_order": "antiferromagnetic"}, "run_times": {"this_property": ["The learned potential PET-OMat, first guess at the structure, which DFT may not use (12 atoms): 9 s on 4 vCPUs (Intel Xeon).", "The learned potential PET-OMat, screening and relaxations of candidate slabs, 3 runs (at most 96 atoms): from 54 s (1 face) to 2.2 min (12 faces) on 16 vCPUs (Intel Xeon), summing to 4.2 min.", "r²SCAN relaxation in a fixed cell, 4 runs (spin-polarised, cell with vacuum): from 54 s (24 atoms, 64 k-points, 5 steps) to 7.7 min (48 atoms, 32 k-points, 5 steps) on 16 vCPUs (AMD EPYC), summing to 16 min.", "r²SCAN single point, 5 runs (spin-polarised): from 81 s (12 atoms, 1,210 k-points) to 5.0 min (48 atoms, 77 k-points, cell with vacuum) on 16 vCPUs, summing to 14 min.", "r²SCAN single point, 2 runs (spin-polarised): 62 s (12 atoms, 1,089 k-points) and 1.9 min (24 atoms, 121 k-points, cell with vacuum) on 4 vCPUs (Intel Xeon 6975P-C).", "r²SCAN single point (24 atoms, 693 k-points, spin-polarised): 8 s on one H100 GPU.", "Together these used 9.3 vCPU-hours and 8 s of an H100.", "These runs were for 4 cuts of its faces together."]}}